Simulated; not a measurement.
{"formula": "Sr3ZnO4", "space_group": "Cmmm", "property": "Seebeck coefficient against doping and temperature", "of": {"carriers": "holes"}, "method": {"name": "Boltzmann equation at a constant relaxation time, on r²SCAN's bands with spin–orbit coupling", "program": "The DFT code and BoltzTraP2 26.3.1", "known_error": "In our only tests with gaps over 1 eV in r²SCAN, on three oxides and TiCoSb, whose gaps reach 2.2 eV, it fell short of all 14 measured coefficients, typically by a third."}, "notes": ["BoltzTraP2 interpolated the bands from 257 k-points that symmetry leaves distinct, and misses further points near the edges by about 4 meV.", "Each mass is that of one parabolic band with as many holes and the same conductivity or Seebeck coefficient.", "The values without an axis are for grains of all orientations side by side.", "While one sign of carrier conducts, the coefficient depends on how the relaxation time changes with energy, and not on its length. The second set of values has scattering in proportion to the density of states, which in doped crystals missed measurements by more, nearly always falling short, and sometimes had the wrong sign.", "Doping only moves the Fermi level in the static crystal's bands, which is crude at 10²¹ per cm³. Phonon drag and polarons are left out, and whether the crystal can be so doped or so heated isn't calculated.", "The remaining notes are on the crystal's structure and ground state.", "The gap in r²SCAN is typically 20 to 30% too narrow, by our tests."], "caution": "Some of these results are doubtful; see the notes after them.", "values": {"net_doping_per_cm3": [1e+18, 1e+19, 1e+20, 1e+21], "seebeck_coefficient_microvolt_per_K": {"300 K": [667, 470, 283, 134], "600 K": [790, 592, 396, 210], "900 K": [849, 651, 453, 260]}, "seebeck_coefficient_with_scattering_by_density_of_states_microvolt_per_K": {"300 K": [552, 356, 175, 57], "600 K": [686, 488, 293, 120], "900 K": [760, 562, 364, 176]}, "seebeck_coefficient_by_axis_microvolt_per_K": {"a": {"300 K": [674, 477, 289, 135], "600 K": [789, 591, 394, 206], "900 K": [844, 646, 448, 254]}, "b": {"300 K": [653, 456, 266, 120], "600 K": [799, 601, 406, 230], "900 K": [894, 696, 499, 311]}, "c": {"300 K": [662, 465, 279, 136], "600 K": [791, 593, 396, 212], "900 K": [848, 650, 452, 258]}}, "conductivity_over_relaxation_time_1e18_per_ohm_m_s": {"300 K": [0.02, 0.2, 2.0, 18], "600 K": [0.015, 0.15, 1.5, 14], "900 K": [0.011, 0.11, 1.1, 10]}, "conductivity_over_relaxation_time_by_axis_1e18_per_ohm_m_s": {"a": {"300 K": [0.027, 0.27, 2.7, 26], "600 K": [0.021, 0.21, 2.1, 19], "900 K": [0.015, 0.15, 1.5, 14]}, "b": {"300 K": [0.0036, 0.036, 0.35, 2.8], "600 K": [0.0026, 0.025, 0.25, 2.3], "900 K": [0.0021, 0.021, 0.21, 2.1]}, "c": {"300 K": [0.03, 0.29, 2.9, 26], "600 K": [0.022, 0.22, 2.2, 20], "900 K": [0.016, 0.16, 1.6, 15]}}, "fermi_level_below_the_valence_band_top_eV": {"300 K": [-0.12, -0.06, 0.0, 0.09], "600 K": [-0.33, -0.21, -0.09, 0.04], "900 K": [-0.57, -0.39, -0.21, -0.03]}, "conductivity_mass_in_electron_masses": {"300 K": [1.4, 1.4, 1.4, 1.6], "600 K": [1.9, 1.9, 1.9, 2.0], "900 K": [2.5, 2.5, 2.5, 2.7]}, "seebeck_mass_in_electron_masses": {"300 K": [3.8, 3.9, 4.1, 5.2], "600 K": [5.0, 5.0, 5.0, 5.2], "900 K": [5.2, 5.2, 5.3, 5.3]}, "highest_power_factor_over_relaxation_time_1e10_W_per_m_K2_s": {"300 K": 33, "600 K": 61, "900 K": 71}, "doping_at_that_power_factor_per_cm3": {"300 K": 1e+21, "600 K": 1e+21, "900 K": 1e+21}, "seebeck_coefficient_at_that_power_factor_microvolt_per_K": {"300 K": 134, "600 K": 210, "900 K": 260}, "gap_of_these_bands_eV": 2.52}, "structure": {"cell": {"a": 6.946, "b": 10.49, "c": 3.414}, "sites": [["Sr", "2a", 0, 0, 0], ["Sr", "4f", 0.25, 0.25, 0.5], ["Zn", "2b", 0.5, 0, 0], ["O", "4h", 0.2903, 0, 0.5], ["O", "4i", 0, 0.2312, 0]], "relaxed_in": "r²SCAN", "starting_structure": "a guess, made by putting other elements into a known structure and scaling its cell"}, "ground_state": {"method": "r²SCAN", "program": "dft", "energy_above_hull_meV_per_atom": 192, "magnetic_order": "none"}, "notes_on_the_results": {"notes": ["The bands have a gap of 2.52 eV, against a gap of 2.54 eV without spin–orbit coupling.", "Within 0.3 eV of their top, the valence bands have maxima at Γ (one valley), at the zone-boundary point k = (0, 1, 0.5) (one valley, 0.01 eV lower), at Γ (one valley, 0.08 eV lower), at the zone-boundary point k = (0, 1, 0.5) (one valley, 0.12 eV lower) and further off at other points. Here k is in the reciprocal axes of the conventional cell. Valleys with a barrier of under 15 meV between them count as one.", "The highest power factor is sought among the dopings of 10¹⁷ to 10²¹ per cm³ that give the coefficient the carriers' own sign, and leave the Fermi level within 0.5 eV of the gap. At 300, 600 and 900 K it is still rising at one of those limits."]}, "run_times": {"this_property": ["r²SCAN+SOC single point with band energies, 3 runs (8 atoms, 80 k-points): from 9 s (bands at 42 k-points) to 19 s (bands at 182 k-points) on 16 vCPUs (AMD EPYC), summing to 39 s.", "BoltzTraP2, band interpolation and Boltzmann transport (8 atoms, 9 bands, 257 irreducible k-points): 9 s on 4 vCPUs (AMD EPYC).", "BoltzTraP2, band interpolation and search for valleys (8 atoms, 9 bands, 257 irreducible k-points): 4 s on 4 vCPUs (AMD EPYC).", "Together these used 11 vCPU-minutes."]}}